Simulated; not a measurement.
{"material": "amorphous Si₀.₉Al₀.₁O₁.₉₅ on Si", "family": "amorphous oxides melted in DFT on cubic channels", "design": {"channel": "Si", "host": "Si", "guest": "Al", "share": 0.1, "nitrogen": 0}, "what": "one periodic stack of amorphous Si₀.₉Al₀.₁O₁.₉₅ and Si(001), with two interfaces", "formula": "Al4O100Si127", "method": "A stack is periodic, with two abrupt interfaces on Si(001), and has no native oxide, interlayer, hydrogen or fixed charge. The insulator has just enough extra anions to take the electrons of the faces' cut bonds. The insulator was first melted and quenched between the faces by the learned potential PET-MAD. It was melted again by Langevin dynamics in r²SCAN (420 eV, Γ point, steps of 3 fs, every mass set to 25 u), for 3.6 ps at 4500 K, and cooled over 8.1 ps. The channel was held as the potential had left it, and its outer three planes were freed below 1100 K. Then r²SCAN relaxed it for up to about eight steps at one k-point, with the channel's inner planes held, and lined up the two sides by the potentials at their atoms. The insulator's edges are medians over 6 cells of the glass alone, which PET-MAD quenched and r²SCAN relaxed. They are from PBE0 with 1/ε∞ of exact exchange, in one snapshot of PET-MAD's zero-point and 300 K vibrations. The channel's edges are HSE06's at r²SCAN's lattice, with the valence edge raised as spin–orbit coupling raises r²SCAN's. The code is our DFT code, but for the channel's lattice and spin–orbit shift and the glass's ε∞, which are VASP's.", "check_against_measurements": {"summary": "This method failed its check, on eight pairs whose measured values were already known, all by internal photoemission in one group. The insulator's conduction edge over the channel's valence edge was 0.46 eV off about its mean miss (root mean square), where 0.35 was asked. The same stacks gave about 0.6 without the DFT melt, and one value for every pair would give 0.22. The edge lay 0.4 eV too low on silicon, on average, with ZrO₂'s 0.9 eV too low, and 0.4 eV too high on Ge and GaAs. Barriers for holes weren't scored. The channel's gap, which the barrier for electrons subtracts, is unchecked, as are the density, the permittivity and the bonds.", "properties": {}}, "caveats": ["The channel's faces keep much of the shape that the potential gave them. In trials, about three quarters of silicon's bonds to the insulator outlasted the DFT melt, and a third of Ge's and GaAs's. A silica-rich glass may melt only in part, as half or more of a silica layer's bonds outlasted it too.", "A stack has a gap if r²SCAN gives it over 0.3 eV at its one k-point. The others are averaged in, and the mean is unsound if they are the majority.", "By our own rule, a cell is partly crystallised if its cations' strongest Bragg peak is over half a perfect crystal's. Glassy ones have 0.15 to 0.4 of it, and some lie between.", "The hybrid's gaps of these glasses can miss those of real films by about 2 eV either way. Silica's is 9.9 eV against a measured 8.9 (Afanas'ev and Stesmans, 2000)."], "against_photoemission": "This very pair wasn't compared. In the check's SiO₂ on Si, without the DFT melt, the insulator's conduction edge over the channel's valence edge is 0.11 eV below the median of 3 series of measurements (whose values span 0.2 eV), and the barrier for holes is 1.13 eV above the median of 5 series of measurements (whose values span 0.5 eV). This design may miss by another amount.", "this_stack": {"electron_barrier_ev": 3.48, "hole_barrier_ev": 4.724, "r2scan_gap_at_one_k_point_ev": 0.094}, "mean_of_all_stacks": {"electron_barrier_ev": 3.284, "hole_barrier_ev": 4.917, "percent_with_a_gap": 50.0}, "partly_crystallised": false, "strongest_bragg_peak_of_the_cations": 0.242, "mean_atom_of_the_channel_faces": {"bonds_to_insulator_anions": 2.062, "bonds_to_insulator_cations": 0.0, "bonds_along_the_face": 0.0, "share_with_under_four_bonds": 0.0}, "largest_force_left_ev_angstrom": 0.084, "without_the_dft_melt": {"electron_barrier_ev": 2.101, "hole_barrier_ev": 6.1}, "share_of_face_bonds_that_outlasted_the_dft_melt": 0.97, "share_of_insulator_bonds_that_outlasted_it": 0.62, "oxygen_oxygen_bonds": 0, "structure_from_learned_potential": {"lattice_angstrom": [[10.88, 0.0, 0.0], [0.0, 10.88, 0.0], [0.0, 0.0, 31.993]], "sites_fractional": [["Si", 0.0331, 0.0167, 0.4224], ["Si", 0.2371, 0.2286, 0.4271], ["Si", 0.9934, 0.479, 0.431], ["Si", 0.2665, 0.7744, 0.4229], ["Si", 0.4759, 0.9745, 0.42], ["Si", 0.7796, 0.2768, 0.4248], ["Si", 0.5236, 0.4952, 0.4149], ["Si", 0.7065, 0.7271, 0.4262], ["Si", 0.1266, 0.3725, 0.3852], ["Si", 0.3754, 0.1269, 0.3819], ["Si", 0.1314, 0.8772, 0.3787], ["Si", 0.3688, 0.6174, 0.3837], ["Si", 0.6425, 0.3667, 0.376], ["Si", 0.8801, 0.1241, 0.3849], ["Si", 0.6219, 0.8717, 0.3803], ["Si", 0.8797, 0.6295, 0.3903], ["Si", 0.0009, 0.2499, 0.3409], ["Si", 0.2534, 0.0046, 0.338], ["Si", 0.9979, 0.7486, 0.3419], ["Si", 0.2454, 0.4973, 0.3407], ["Si", 0.502, 0.2476, 0.3392], ["Si", 0.7516, 0.0016, 0.3414], ["Si", 0.4951, 0.7444, 0.3398], ["Si", 0.761, 0.5085, 0.34], ["Si", 0.125, 0.125, 0.2976], ["Si", 0.375, 0.375, 0.2976], ["Si", 0.125, 0.625, 0.2976], ["Si", 0.375, 0.875, 0.2976], ["Si", 0.625, 0.125, 0.2976], ["Si", 0.875, 0.375, 0.2976], ["Si", 0.625, 0.625, 0.2976], ["Si", 0.875, 0.875, 0.2976], ["Si", 0.0, 0.0, 0.255], ["Si", 0.25, 0.25, 0.255], ["Si", 0.0, 0.5, 0.255], ["Si", 0.25, 0.75, 0.255], ["Si", 0.5, 0.0, 0.255], ["Si", 0.75, 0.25, 0.255], ["Si", 0.5, 0.5, 0.255], ["Si", 0.75, 0.75, 0.255], ["Si", 0.125, 0.375, 0.2125], ["Si", 0.375, 0.125, 0.2125], ["Si", 0.125, 0.875, 0.2125], ["Si", 0.375, 0.625, 0.2125], ["Si", 0.625, 0.375, 0.2125], ["Si", 0.875, 0.125, 0.2125], ["Si", 0.625, 0.875, 0.2125], ["Si", 0.875, 0.625, 0.2125], ["Si", 0.0, 0.25, 0.17], ["Si", 0.25, 0.0, 0.17], ["Si", 0.0, 0.75, 0.17], ["Si", 0.25, 0.5, 0.17], ["Si", 0.5, 0.25, 0.17], ["Si", 0.75, 0.0, 0.17], ["Si", 0.5, 0.75, 0.17], ["Si", 0.75, 0.5, 0.17], ["Si", 0.125, 0.125, 0.1275], ["Si", 0.375, 0.375, 0.1275], ["Si", 0.125, 0.625, 0.1275], ["Si", 0.375, 0.875, 0.1275], ["Si", 0.625, 0.125, 0.1275], ["Si", 0.875, 0.375, 0.1275], ["Si", 0.625, 0.625, 0.1275], ["Si", 0.875, 0.875, 0.1275], ["Si", 0.0038, 0.999, 0.0846], ["Si", 0.2464, 0.2461, 0.0836], ["Si", 0.9972, 0.5058, 0.0835], ["Si", 0.2441, 0.7563, 0.0818], ["Si", 0.4988, 0.004, 0.0831], ["Si", 0.7426, 0.2523, 0.0864], ["Si", 0.4878, 0.5135, 0.0868], ["Si", 0.7537, 0.7505, 0.0839], ["Si", 0.1151, 0.3706, 0.0426], ["Si", 0.3693, 0.1224, 0.0379], ["Si", 0.1208, 0.8811, 0.0355], ["Si", 0.3675, 0.6326, 0.0386], ["Si", 0.6145, 0.3874, 0.049], ["Si", 0.8731, 0.1259, 0.047], ["Si", 0.6338, 0.8834, 0.0423], ["Si", 0.8737, 0.6282, 0.0374], ["Si", 0.9496, 0.2788, 0.0037], ["Si", 0.2454, 0.0035, 0.9882], ["Si", 0.9779, 0.7737, 0.9914], ["Si", 0.2523, 0.479, 0.0005], ["Si", 0.4678, 0.2935, 0.0076], ["Si", 0.782, 0.9904, 0.9999], ["Si", 0.5356, 0.7328, 0.0032], ["Si", 0.7322, 0.4971, 0.0008], ["Si", 0.3665, 0.4034, 0.8266], ["O", 0.8695, 0.784, 0.675], ["O", 0.0569, 0.8063, 0.7271], ["O", 0.4477, 0.8998, 0.8832], ["O", 0.3744, 0.5928, 0.6824], ["Si", 0.0203, 0.958, 0.8633], ["O", 0.6321, 0.1642, 0.685], ["O", 0.7615, 0.7147, 0.5493], ["O", 0.6178, 0.3858, 0.7127], ["O", 0.3999, 0.2101, 0.5547], ["O", 0.5305, 0.077, 0.9222], ["Si", 0.079, 0.1701, 0.9274], ["Si", 0.1175, 0.3186, 0.6632], ["O", 0.6522, 0.5404, 0.5076], ["O", 0.4852, 0.9758, 0.7786], ["O", 0.1326, 0.2702, 0.5442], ["O", 0.2303, 0.7582, 0.6693], ["O", 0.927, 0.5178, 0.9253], ["Si", 0.5608, 0.251, 0.7182], ["O", 0.6117, 0.098, 0.5331], ["Si", 0.6192, 0.2579, 0.8527], ["O", 0.8649, 0.4064, 0.7693], ["O", 0.3058, 0.9047, 0.9547], ["O", 0.9851, 0.3464, 0.8386], ["O", 0.7055, 0.4864, 0.9488], ["O", 0.5079, 0.4148, 0.4578], ["O", 0.5923, 0.5287, 0.6467], ["Si", 0.6332, 0.1702, 0.941], ["O", 0.9958, 0.9541, 0.4669], ["O", 0.761, 0.348, 0.6485], ["Al", 0.1825, 0.6032, 0.6825], ["O", 0.8172, 0.1131, 0.6371], ["O", 0.2089, 0.266, 0.7451], ["O", 0.4043, 0.8248, 0.7256], ["Si", 0.0009, 0.2194, 0.5602], ["O", 0.8791, 0.8876, 0.9799], ["O", 0.2448, 0.6356, 0.532], ["O", 0.5602, 0.2622, 0.9692], ["O", 0.5827, 0.1917, 0.7643], ["O", 0.362, 0.3828, 0.9864], ["O", 0.9629, 0.9746, 0.8166], ["Si", 0.4698, 0.6088, 0.6412], ["O", 0.1297, 0.2933, 0.9053], ["O", 0.0036, 0.6938, 0.5216], ["O", 0.1567, 0.8975, 0.8592], ["Si", 0.5465, 0.4371, 0.506], ["Al", 0.9024, 0.4117, 0.6157], ["O", 0.6983, 0.5767, 0.7872], ["Si", 0.5471, 0.2093, 0.5585], ["O", 0.3295, 0.7358, 0.8275], ["O", 0.03, 0.0837, 0.8894], ["O", 0.0771, 0.5257, 0.4718], ["Si", 0.0656, 0.5727, 0.9289], ["O", 0.1687, 0.5176, 0.96], ["Si", 0.1273, 0.6459, 0.4988], ["O", 0.693, 0.9268, 0.8849], ["O", 0.9247, 0.6349, 0.7628], ["Si", 0.3692, 0.7557, 0.6834], ["O", 0.6031, 0.2065, 0.6054], ["O", 0.9462, 0.1354, 0.5217], ["Si", 0.6873, 0.6273, 0.8347], ["O", 0.363, 0.4437, 0.7783], ["Si", 0.595, 0.0654, 0.7899], ["O", 0.772, 0.7079, 0.918], ["Si", 0.9541, 0.8827, 0.7007], ["O", 0.0357, 0.6136, 0.6653], ["O", 0.0612, 0.3931, 0.6247], ["Si", 0.9052, 0.7612, 0.5532], ["O", 0.4142, 0.4766, 0.5265], ["O", 0.736, 0.0837, 0.9617], ["O", 0.8961, 0.321, 0.5711], ["O", 0.3767, 0.5136, 0.8595], ["O", 0.4822, 0.7579, 0.6492], ["Al", 0.2772, 0.2595, 0.5257], ["O", 0.9277, 0.868, 0.8876], ["Si", 0.1112, 0.3817, 0.8652], ["Si", 0.5622, 0.992, 0.8832], ["O", 0.7291, 0.009, 0.7911], ["O", 0.6992, 0.2221, 0.4638], ["O", 0.3174, 0.0499, 0.7206], ["Si", 0.9082, 0.0021, 0.5047], ["O", 0.8861, 0.9675, 0.7358], ["O", 0.1893, 0.4323, 0.6891], ["Si", 0.287, 0.1925, 0.7103], ["O", 0.1801, 0.101, 0.9561], ["O", 0.1013, 0.7335, 0.8041], ["Si", 0.8774, 0.3049, 0.8059], ["O", 0.4915, 0.3213, 0.8392], ["Si", 0.6928, 0.4626, 0.677], ["O", 0.2903, 0.2654, 0.4723], ["Si", 0.8131, 0.5405, 0.757], ["O", 0.7416, 0.5249, 0.8674], ["Si", 0.792, 0.8141, 0.8834], ["O", 0.5416, 0.0375, 0.4599], ["O", 0.8424, 0.3783, 0.9985], ["O", 0.5504, 0.6689, 0.8485], ["O", 0.7765, 0.5459, 0.7076], ["Si", 0.406, 0.6564, 0.861], ["O", 0.1135, 0.5258, 0.8818], ["O", 0.5016, 0.7033, 0.5331], ["Si", 0.3611, 0.9435, 0.7522], ["O", 0.738, 0.2868, 0.825], ["Al", 0.2376, 0.4268, 0.7444], ["O", 0.7727, 0.7495, 0.838], ["O", 0.6144, 0.6108, 0.4227], ["O", 0.0073, 0.9825, 0.6673], ["O", 0.1647, 0.5892, 0.7415], ["Si", 0.875, 0.0317, 0.7809], ["O", 0.5737, 0.0998, 0.8422], ["O", 0.8367, 0.5556, 0.6285], ["O", 0.419, 0.262, 0.7069], ["O", 0.6722, 0.2481, 0.8993], ["O", 0.9967, 0.231, 0.6761], ["O", 0.0419, 0.7124, 0.9481], ["Si", 0.6567, 0.0928, 0.4852], ["O", 0.953, 0.7434, 0.5998], ["O", 0.3591, 0.7002, 0.907], ["O", 0.7744, 0.0048, 0.4822], ["Si", 0.3866, 0.6104, 0.5473], ["O", 0.184, 0.7367, 0.4634], ["O", 0.2509, 0.9179, 0.7841], ["O", 0.6307, 0.6222, 0.0014], ["O", 0.5986, 0.3291, 0.5342], ["Si", 0.4032, 0.8292, 0.9273], ["Si", 0.2114, 0.8208, 0.82], ["O", 0.8822, 0.3785, 0.4418], ["O", 0.2289, 0.3484, 0.8354], ["O", 0.9048, 0.1774, 0.7814], ["Si", 0.9659, 0.1108, 0.6463], ["Si", 0.6485, 0.6859, 0.5177], ["O", 0.1322, 0.1234, 0.4343], ["Si", 0.7025, 0.2026, 0.6426], ["O", 0.3976, 0.5885, 0.5975], ["O", 0.2248, 0.2118, 0.6641], ["Si", 0.9206, 0.6742, 0.6436], ["O", 0.9704, 0.214, 0.9578], ["O", 0.5189, 0.7975, 0.9565], ["O", 0.6861, 0.7629, 0.4757], ["Si", 0.0606, 0.6895, 0.7585], ["Si", 0.7862, 0.5571, 0.9155], ["O", 0.027, 0.1292, 0.6005], ["O", 0.9087, 0.9051, 0.5421], ["O", 0.3744, 0.8729, 0.4365]]}, "structure_after_r2scan_melt": {"lattice_angstrom": [[10.88, 0.0, 0.0], [0.0, 10.88, 0.0], [0.0, 0.0, 31.993]], "sites_fractional": [["Si", 0.0247, 0.0179, 0.4183], ["Si", 0.2216, 0.2283, 0.4244], ["Si", 0.9693, 0.4742, 0.4194], ["Si", 0.2633, 0.7706, 0.4231], ["Si", 0.4658, 0.9734, 0.4247], ["Si", 0.7718, 0.2685, 0.4166], ["Si", 0.5309, 0.5031, 0.4166], ["Si", 0.7081, 0.7216, 0.4238], ["Si", 0.1178, 0.3687, 0.3808], ["Si", 0.3706, 0.1271, 0.3835], ["Si", 0.1284, 0.8757, 0.3784], ["Si", 0.365, 0.6139, 0.3853], ["Si", 0.6321, 0.3646, 0.3747], ["Si", 0.8794, 0.1206, 0.3796], ["Si", 0.6174, 0.8806, 0.384], ["Si", 0.8711, 0.6316, 0.3841], ["Si", 0.998, 0.2443, 0.3373], ["Si", 0.254, 0.0018, 0.3383], ["Si", 0.9966, 0.7485, 0.3395], ["Si", 0.2445, 0.4972, 0.34], ["Si", 0.4947, 0.244, 0.3382], ["Si", 0.7471, 0.9989, 0.3402], ["Si", 0.494, 0.7462, 0.3414], ["Si", 0.7549, 0.5057, 0.3385], ["Si", 0.125, 0.125, 0.2976], ["Si", 0.375, 0.375, 0.2976], ["Si", 0.125, 0.625, 0.2976], ["Si", 0.375, 0.875, 0.2976], ["Si", 0.625, 0.125, 0.2976], ["Si", 0.875, 0.375, 0.2976], ["Si", 0.625, 0.625, 0.2976], ["Si", 0.875, 0.875, 0.2976], ["Si", 0.0, 0.0, 0.255], ["Si", 0.25, 0.25, 0.255], ["Si", 0.0, 0.5, 0.255], ["Si", 0.25, 0.75, 0.255], ["Si", 0.5, 0.0, 0.255], ["Si", 0.75, 0.25, 0.255], ["Si", 0.5, 0.5, 0.255], ["Si", 0.75, 0.75, 0.255], ["Si", 0.125, 0.375, 0.2125], ["Si", 0.375, 0.125, 0.2125], ["Si", 0.125, 0.875, 0.2125], ["Si", 0.375, 0.625, 0.2125], ["Si", 0.625, 0.375, 0.2125], ["Si", 0.875, 0.125, 0.2125], ["Si", 0.625, 0.875, 0.2125], ["Si", 0.875, 0.625, 0.2125], ["Si", 0.0, 0.25, 0.17], ["Si", 0.25, 0.0, 0.17], ["Si", 0.0, 0.75, 0.17], ["Si", 0.25, 0.5, 0.17], ["Si", 0.5, 0.25, 0.17], ["Si", 0.75, 0.0, 0.17], ["Si", 0.5, 0.75, 0.17], ["Si", 0.75, 0.5, 0.17], ["Si", 0.125, 0.125, 0.1275], ["Si", 0.375, 0.375, 0.1275], ["Si", 0.125, 0.625, 0.1275], ["Si", 0.375, 0.875, 0.1275], ["Si", 0.625, 0.125, 0.1275], ["Si", 0.875, 0.375, 0.1275], ["Si", 0.625, 0.625, 0.1275], ["Si", 0.875, 0.875, 0.1275], ["Si", 0.0035, 0.0031, 0.0865], ["Si", 0.25, 0.2462, 0.084], ["Si", 0.9999, 0.5005, 0.0854], ["Si", 0.2508, 0.749, 0.0846], ["Si", 0.4979, 0.0019, 0.0821], ["Si", 0.7476, 0.251, 0.0857], ["Si", 0.4957, 0.5034, 0.0836], ["Si", 0.7478, 0.7526, 0.0864], ["Si", 0.1285, 0.3801, 0.0435], ["Si", 0.367, 0.1234, 0.0379], ["Si", 0.1254, 0.8746, 0.0449], ["Si", 0.3707, 0.6222, 0.0398], ["Si", 0.6276, 0.3832, 0.0453], ["Si", 0.8821, 0.131, 0.0459], ["Si", 0.6294, 0.8777, 0.0434], ["Si", 0.8734, 0.6266, 0.0466], ["Si", 0.9725, 0.2874, 0.0034], ["Si", 0.2357, 0.9906, 0.9951], ["Si", 0.9821, 0.7657, 0.0058], ["Si", 0.2651, 0.4791, 0.9952], ["Si", 0.4812, 0.2859, 0.0041], ["Si", 0.7907, 0.9794, 0.0041], ["Si", 0.5383, 0.713, 0.0047], ["Si", 0.757, 0.5054, 0.9972], ["Si", 0.5018, 0.382, 0.8493], ["O", 0.6631, 0.6629, 0.6335], ["O", 0.2067, 0.4243, 0.7785], ["O", 0.4856, 0.9075, 0.8965], ["O", 0.1451, 0.5455, 0.7131], ["Si", 0.9624, 0.7861, 0.8629], ["O", 0.6773, 0.8958, 0.6114], ["O", 0.4906, 0.616, 0.5276], ["O", 0.9585, 0.978, 0.7132], ["O", 0.4463, 0.2125, 0.5836], ["O", 0.5178, 0.015, 0.9643], ["Si", 0.1009, 0.1563, 0.9302], ["Si", 0.0778, 0.0653, 0.7026], ["O", 0.5545, 0.4876, 0.4667], ["O", 0.8138, 0.1458, 0.848], ["O", 0.0817, 0.3266, 0.5271], ["O", 0.3225, 0.3998, 0.554], ["O", 0.9974, 0.4893, 0.9176], ["Si", 0.7556, 0.775, 0.6236], ["O", 0.5907, 0.1963, 0.5213], ["Si", 0.7251, 0.2349, 0.8749], ["O", 0.5179, 0.2395, 0.6888], ["O", 0.3137, 0.9009, 0.964], ["O", 0.2148, 0.1558, 0.8247], ["O", 0.7721, 0.5244, 0.9468], ["O", 0.7197, 0.5318, 0.5282], ["O", 0.3865, 0.3895, 0.6343], ["Si", 0.6204, 0.1104, 0.9479], ["O", 0.9517, 0.9453, 0.456], ["O", 0.2476, 0.7673, 0.6409], ["Al", 0.0123, 0.6169, 0.7051], ["O", 0.8483, 0.7328, 0.5866], ["O", 0.5618, 0.0402, 0.7365], ["O", 0.3584, 0.592, 0.7468], ["Si", 0.9666, 0.2422, 0.5394], ["O", 0.8857, 0.8712, 0.9893], ["O", 0.0786, 0.8178, 0.5861], ["O", 0.574, 0.2377, 0.9681], ["O", 0.8298, 0.823, 0.6651], ["O", 0.3745, 0.3771, 0.9855], ["O", 0.8949, 0.9165, 0.8699], ["Si", 0.3401, 0.3079, 0.5955], ["O", 0.223, 0.2084, 0.9075], ["O", 0.0204, 0.6805, 0.5253], ["O", 0.0942, 0.7856, 0.8388], ["Si", 0.7682, 0.4262, 0.5593], ["Al", 0.3476, 0.5669, 0.5416], ["O", 0.5635, 0.4728, 0.6794], ["Si", 0.5892, 0.2215, 0.5707], ["O", 0.1605, 0.3742, 0.8547], ["O", 0.9731, 0.7083, 0.9043], ["O", 0.0252, 0.5362, 0.4614], ["Si", 0.0851, 0.6141, 0.9292], ["O", 0.1956, 0.5187, 0.9541], ["Si", 0.1091, 0.628, 0.4885], ["O", 0.772, 0.5771, 0.7828], ["O", 0.0253, 0.2807, 0.7939], ["Si", 0.2613, 0.4856, 0.7368], ["O", 0.6687, 0.1169, 0.5924], ["O", 0.9523, 0.1253, 0.5089], ["Si", 0.5946, 0.6176, 0.6763], ["O", 0.4811, 0.4768, 0.8093], ["Si", 0.7573, 0.6988, 0.7536], ["O", 0.8067, 0.5107, 0.8638], ["Si", 0.925, 0.8406, 0.7016], ["O", 0.8627, 0.4805, 0.5929], ["O", 0.2176, 0.2302, 0.6081], ["Si", 0.9616, 0.7803, 0.5575], ["O", 0.2267, 0.5386, 0.5025], ["O", 0.7504, 0.0564, 0.9629], ["O", 0.8382, 0.3167, 0.5342], ["O", 0.4704, 0.4949, 0.8822], ["O", 0.684, 0.648, 0.7136], ["Al", 0.2177, 0.3733, 0.5092], ["O", 0.8738, 0.721, 0.8295], ["Si", 0.2521, 0.2569, 0.8604], ["Si", 0.4663, 0.8571, 0.8493], ["O", 0.7215, 0.8357, 0.7651], ["O", 0.6883, 0.2077, 0.4515], ["O", 0.2772, 0.8012, 0.7217], ["Si", 0.8876, 0.9985, 0.4979], ["O", 0.9031, 0.7232, 0.7342], ["O", 0.1299, 0.1137, 0.7459], ["Si", 0.1971, 0.8338, 0.6819], ["O", 0.1371, 0.0519, 0.9637], ["O", 0.2953, 0.6249, 0.8352], ["Si", 0.0952, 0.1485, 0.7944], ["O", 0.635, 0.3195, 0.8475], ["Si", 0.5769, 0.1012, 0.6921], ["O", 0.2697, 0.2954, 0.4664], ["Si", 0.4555, 0.3723, 0.6792], ["O", 0.8109, 0.3167, 0.9059], ["Si", 0.8607, 0.576, 0.8233], ["O", 0.5179, 0.0351, 0.4675], ["O", 0.8632, 0.3863, 0.0002], ["O", 0.5185, 0.7145, 0.8448], ["O", 0.7208, 0.0855, 0.6717], ["Si", 0.439, 0.5874, 0.8423], ["O", 0.1982, 0.6871, 0.9034], ["O", 0.2726, 0.6741, 0.569], ["Si", 0.4015, 0.7205, 0.7271], ["O", 0.0116, 0.109, 0.8937], ["Al", 0.5808, 0.9142, 0.7689], ["O", 0.9936, 0.5136, 0.8103], ["O", 0.6159, 0.62, 0.4033], ["O", 0.0567, 0.7735, 0.6873], ["O", 0.3407, 0.3846, 0.7112], ["Si", 0.927, 0.0549, 0.8562], ["O", 0.5379, 0.9477, 0.8197], ["O", 0.9161, 0.5514, 0.6688], ["O", 0.4677, 0.6938, 0.6819], ["O", 0.6353, 0.1406, 0.9], ["O", 0.0453, 0.1645, 0.6664], ["O", 0.0579, 0.684, 0.9739], ["Si", 0.6357, 0.112, 0.4843], ["O", 0.0817, 0.5948, 0.6122], ["O", 0.315, 0.8553, 0.8477], ["O", 0.7419, 0.0128, 0.4939], ["Si", 0.1709, 0.7117, 0.6018], ["O", 0.1746, 0.7352, 0.4625], ["O", 0.4856, 0.7922, 0.7576], ["O", 0.6386, 0.607, 0.0022], ["O", 0.6464, 0.3578, 0.58], ["Si", 0.4527, 0.8947, 0.9442], ["Si", 0.2244, 0.7412, 0.857], ["O", 0.8667, 0.3733, 0.4348], ["O", 0.396, 0.2796, 0.8547], ["O", 0.0001, 0.0486, 0.8118], ["Si", 0.075, 0.2381, 0.624], ["Si", 0.6096, 0.5888, 0.5005], ["O", 0.1258, 0.1155, 0.4358], ["Si", 0.6434, 0.027, 0.6322], ["O", 0.0447, 0.3773, 0.6348], ["O", 0.1768, 0.9784, 0.6796], ["Si", 0.9724, 0.5009, 0.6263], ["O", 0.0276, 0.2555, 0.9582], ["O", 0.5075, 0.765, 0.958], ["O", 0.6798, 0.7011, 0.4742], ["Si", 0.0927, 0.4039, 0.8102], ["Si", 0.853, 0.4632, 0.9097], ["O", 0.9878, 0.1912, 0.5865], ["O", 0.9125, 0.8994, 0.5337], ["O", 0.3673, 0.868, 0.4391]]}, "structure_after_r2scan": {"lattice_angstrom": [[10.88, 0.0, 0.0], [0.0, 10.88, 0.0], [0.0, 0.0, 31.993]], "sites_fractional": [["Si", 0.0179, 0.021, 0.4186], ["Si", 0.2197, 0.2253, 0.4259], ["Si", 0.9698, 0.4707, 0.4201], ["Si", 0.2587, 0.7722, 0.4245], ["Si", 0.465, 0.974, 0.4249], ["Si", 0.7698, 0.27, 0.4153], ["Si", 0.5248, 0.5049, 0.4164], ["Si", 0.7087, 0.7166, 0.4255], ["Si", 0.1198, 0.3676, 0.3818], ["Si", 0.3664, 0.1229, 0.3842], ["Si", 0.1256, 0.8762, 0.38], ["Si", 0.362, 0.6186, 0.3854], ["Si", 0.6249, 0.3659, 0.3744], ["Si", 0.8785, 0.1259, 0.3776], ["Si", 0.619, 0.8778, 0.3853], ["Si", 0.8724, 0.6284, 0.3844], ["Si", 0.0008, 0.2498, 0.3369], ["Si", 0.2498, 0.0007, 0.3385], ["Si", 0.9983, 0.7485, 0.3404], ["Si", 0.2446, 0.4964, 0.3406], ["Si", 0.4924, 0.2404, 0.3388], ["Si", 0.7461, 0.997, 0.3405], ["Si", 0.4952, 0.7465, 0.3417], ["Si", 0.7519, 0.5034, 0.3384], ["Si", 0.125, 0.125, 0.2976], ["Si", 0.375, 0.375, 0.2976], ["Si", 0.125, 0.625, 0.2976], ["Si", 0.375, 0.875, 0.2976], ["Si", 0.625, 0.125, 0.2976], ["Si", 0.875, 0.375, 0.2976], ["Si", 0.625, 0.625, 0.2976], ["Si", 0.875, 0.875, 0.2976], ["Si", 0.0, 0.0, 0.255], ["Si", 0.25, 0.25, 0.255], ["Si", 0.0, 0.5, 0.255], ["Si", 0.25, 0.75, 0.255], ["Si", 0.5, 0.0, 0.255], ["Si", 0.75, 0.25, 0.255], ["Si", 0.5, 0.5, 0.255], ["Si", 0.75, 0.75, 0.255], ["Si", 0.125, 0.375, 0.2125], ["Si", 0.375, 0.125, 0.2125], ["Si", 0.125, 0.875, 0.2125], ["Si", 0.375, 0.625, 0.2125], ["Si", 0.625, 0.375, 0.2125], ["Si", 0.875, 0.125, 0.2125], ["Si", 0.625, 0.875, 0.2125], ["Si", 0.875, 0.625, 0.2125], ["Si", 0.0, 0.25, 0.17], ["Si", 0.25, 0.0, 0.17], ["Si", 0.0, 0.75, 0.17], ["Si", 0.25, 0.5, 0.17], ["Si", 0.5, 0.25, 0.17], ["Si", 0.75, 0.0, 0.17], ["Si", 0.5, 0.75, 0.17], ["Si", 0.75, 0.5, 0.17], ["Si", 0.125, 0.125, 0.1275], ["Si", 0.375, 0.375, 0.1275], ["Si", 0.125, 0.625, 0.1275], ["Si", 0.375, 0.875, 0.1275], ["Si", 0.625, 0.125, 0.1275], ["Si", 0.875, 0.375, 0.1275], ["Si", 0.625, 0.625, 0.1275], ["Si", 0.875, 0.875, 0.1275], ["Si", 0.0057, 1.0, 0.087], ["Si", 0.2509, 0.2463, 0.0843], ["Si", 0.0031, 0.4999, 0.086], ["Si", 0.253, 0.747, 0.0846], ["Si", 0.4988, 0.0016, 0.0829], ["Si", 0.7516, 0.2472, 0.0853], ["Si", 0.4977, 0.5032, 0.0859], ["Si", 0.7494, 0.7493, 0.0871], ["Si", 0.1318, 0.3812, 0.0441], ["Si", 0.3707, 0.1235, 0.0382], ["Si", 0.1275, 0.8751, 0.0451], ["Si", 0.3737, 0.6222, 0.0407], ["Si", 0.6288, 0.3817, 0.0466], ["Si", 0.8884, 0.128, 0.0451], ["Si", 0.6336, 0.8761, 0.0437], ["Si", 0.8724, 0.6226, 0.047], ["Si", 0.9787, 0.2876, 0.0038], ["Si", 0.2403, 0.9892, 0.9958], ["Si", 0.9816, 0.7647, 0.0071], ["Si", 0.2669, 0.4796, 0.9957], ["Si", 0.4817, 0.2851, 0.0048], ["Si", 0.7923, 0.9772, 0.0054], ["Si", 0.5425, 0.7127, 0.0058], ["Si", 0.7585, 0.4997, 0.998], ["Si", 0.5086, 0.3837, 0.8502], ["O", 0.6711, 0.656, 0.6357], ["O", 0.217, 0.4282, 0.7811], ["O", 0.4877, 0.9091, 0.8975], ["O", 0.15, 0.5406, 0.7146], ["Si", 0.9684, 0.7859, 0.8643], ["O", 0.6819, 0.8889, 0.6118], ["O", 0.4977, 0.6041, 0.5301], ["O", 0.9626, 0.9775, 0.7148], ["O", 0.448, 0.2079, 0.5864], ["O", 0.5241, 0.012, 0.9658], ["Si", 0.1077, 0.1572, 0.9306], ["Si", 0.0809, 0.0672, 0.7036], ["O", 0.5533, 0.481, 0.466], ["O", 0.8193, 0.144, 0.8479], ["O", 0.0822, 0.3135, 0.5308], ["O", 0.3212, 0.3934, 0.5569], ["O", 0.9988, 0.4909, 0.9194], ["Si", 0.7606, 0.7703, 0.6251], ["O", 0.5831, 0.2035, 0.5208], ["Si", 0.7311, 0.2311, 0.8758], ["O", 0.5201, 0.235, 0.6879], ["O", 0.3199, 0.8999, 0.965], ["O", 0.2228, 0.1582, 0.8246], ["O", 0.769, 0.5171, 0.9472], ["O", 0.725, 0.5138, 0.5267], ["O", 0.3886, 0.3867, 0.6361], ["Si", 0.6216, 0.112, 0.9486], ["O", 0.9362, 0.953, 0.4548], ["O", 0.249, 0.775, 0.6382], ["Al", 0.0189, 0.6163, 0.7056], ["O", 0.8581, 0.7286, 0.5895], ["O", 0.5759, 0.0404, 0.7361], ["O", 0.3585, 0.6029, 0.7495], ["Si", 0.9694, 0.2285, 0.5439], ["O", 0.8856, 0.8692, 0.9889], ["O", 0.0838, 0.8214, 0.5817], ["O", 0.5717, 0.2405, 0.9672], ["O", 0.8344, 0.8217, 0.666], ["O", 0.3772, 0.3788, 0.9866], ["O", 0.9055, 0.919, 0.8712], ["Si", 0.3412, 0.3021, 0.5988], ["O", 0.2347, 0.2019, 0.9087], ["O", 0.0197, 0.6634, 0.5265], ["O", 0.1, 0.7857, 0.8395], ["Si", 0.7707, 0.415, 0.561], ["Al", 0.3522, 0.558, 0.5428], ["O", 0.5685, 0.4689, 0.6795], ["Si", 0.5885, 0.2205, 0.5706], ["O", 0.1676, 0.3725, 0.8563], ["O", 0.9782, 0.7095, 0.9063], ["O", 0.0327, 0.5255, 0.4622], ["Si", 0.0882, 0.6157, 0.9304], ["O", 0.1985, 0.5179, 0.9542], ["Si", 0.1124, 0.6174, 0.4903], ["O", 0.7796, 0.5748, 0.7838], ["O", 0.034, 0.2814, 0.7948], ["Si", 0.269, 0.49, 0.7394], ["O", 0.6656, 0.1093, 0.5898], ["O", 0.9604, 0.1078, 0.5152], ["Si", 0.599, 0.6136, 0.678], ["O", 0.4885, 0.4781, 0.8101], ["Si", 0.7638, 0.6964, 0.7549], ["O", 0.8124, 0.51, 0.865], ["Si", 0.9304, 0.8398, 0.7024], ["O", 0.8662, 0.4771, 0.5933], ["O", 0.22, 0.2246, 0.6108], ["Si", 0.9639, 0.7716, 0.5568], ["O", 0.2286, 0.5274, 0.5045], ["O", 0.7521, 0.0615, 0.9656], ["O", 0.8417, 0.3028, 0.5381], ["O", 0.4803, 0.4974, 0.8833], ["O", 0.6886, 0.6457, 0.7159], ["Al", 0.2183, 0.3623, 0.5119], ["O", 0.8789, 0.7194, 0.8311], ["Si", 0.2594, 0.2545, 0.8618], ["Si", 0.4698, 0.8593, 0.8503], ["O", 0.7329, 0.835, 0.7663], ["O", 0.6908, 0.202, 0.4508], ["O", 0.286, 0.8093, 0.7185], ["Si", 0.8824, 0.9914, 0.5002], ["O", 0.9116, 0.7202, 0.7354], ["O", 0.1386, 0.1131, 0.7468], ["Si", 0.2025, 0.8387, 0.6798], ["O", 0.1401, 0.0522, 0.9649], ["O", 0.2998, 0.6201, 0.8364], ["Si", 0.1033, 0.1487, 0.7945], ["O", 0.6409, 0.318, 0.8485], ["Si", 0.5826, 0.0982, 0.6909], ["O", 0.2716, 0.2879, 0.4683], ["Si", 0.4592, 0.3686, 0.681], ["O", 0.8177, 0.3131, 0.9065], ["Si", 0.869, 0.574, 0.8246], ["O", 0.5177, 0.0357, 0.4675], ["O", 0.8653, 0.382, 0.0001], ["O", 0.519, 0.7165, 0.8457], ["O", 0.7247, 0.0875, 0.6699], ["Si", 0.4447, 0.5883, 0.8431], ["O", 0.2035, 0.6877, 0.905], ["O", 0.2785, 0.6697, 0.5689], ["Si", 0.4072, 0.7258, 0.7275], ["O", 0.0196, 0.1142, 0.8934], ["Al", 0.5913, 0.9163, 0.7703], ["O", 0.0028, 0.5141, 0.8129], ["O", 0.616, 0.618, 0.4042], ["O", 0.0635, 0.7738, 0.6874], ["O", 0.3509, 0.3895, 0.7146], ["Si", 0.936, 0.0561, 0.8567], ["O", 0.5415, 0.9499, 0.8203], ["O", 0.9222, 0.553, 0.6696], ["O", 0.472, 0.69, 0.6829], ["O", 0.6404, 0.1367, 0.9001], ["O", 0.0496, 0.1768, 0.672], ["O", 0.0621, 0.6844, 0.976], ["Si", 0.6326, 0.1133, 0.4852], ["O", 0.0815, 0.6034, 0.6117], ["O", 0.3199, 0.852, 0.849], ["O", 0.737, 0.0173, 0.4995], ["Si", 0.1751, 0.7143, 0.5997], ["O", 0.1772, 0.7295, 0.4655], ["O", 0.4944, 0.7977, 0.757], ["O", 0.6416, 0.6049, 0.0023], ["O", 0.6486, 0.3534, 0.5823], ["Si", 0.457, 0.8934, 0.9454], ["Si", 0.2292, 0.7369, 0.8583], ["O", 0.8643, 0.3722, 0.4356], ["O", 0.4036, 0.2805, 0.8563], ["O", 0.0105, 0.0473, 0.8129], ["Si", 0.0783, 0.2387, 0.6271], ["Si", 0.6136, 0.5756, 0.5007], ["O", 0.1178, 0.1186, 0.4384], ["Si", 0.6454, 0.0229, 0.6308], ["O", 0.0557, 0.3823, 0.6325], ["O", 0.1762, 0.9828, 0.6771], ["Si", 0.9763, 0.5049, 0.626], ["O", 0.0361, 0.2581, 0.9582], ["O", 0.5122, 0.7625, 0.9593], ["O", 0.6793, 0.6927, 0.4758], ["Si", 0.103, 0.4046, 0.8118], ["Si", 0.8556, 0.4596, 0.9108], ["O", 0.9872, 0.1829, 0.5921], ["O", 0.9014, 0.8752, 0.5295], ["O", 0.3655, 0.8686, 0.4402]]}, "definitions": "The barrier for holes is the channel's valence edge less the insulator's, and that for electrons is the insulator's conduction edge less the channel's. By our own rule, the glass's valence edge passes over one filled level for every 20 anions, which in oxides usually puts it 0.2 to 0.7 eV under the highest, and with nitrogen can put it further. Its conduction edge passes over up to as many empty levels that are spread over fewer than ten atoms.", "run_times": ["r²SCAN and HSE06 on the channel's crystal in our DFT code (8 atoms): 26 s on 16 vCPUs (Intel Xeon).", "melt, quench and vibrations of the glass with PET-MAD, 6 runs (118 atoms): 2,426 to 2,746 s each on 4 vCPUs (AMD EPYC).", "r²SCAN relaxation of the glass in our DFT code, 6 runs (118 atoms): 82 to 181 s each on 16 vCPUs (AMD EPYC, Intel Xeon).", "levels of the glass in our DFT code, once with HSE06 and twice with dielectric-dependent PBE0, 6 runs (118 atoms): 219 to 574 s each on 16 vCPUs (AMD EPYC, Intel Xeon).", "melt and quench of the insulator on the channel with PET-MAD, 4 runs (231 atoms): 1,242 to 1,548 s each on 16 vCPUs (AMD EPYC).", "r²SCAN dynamics of the stack in our DFT code, 156 runs (231 atoms): 379 to 3,353 s each on 16 vCPUs (AMD EPYC, Intel Xeon).", "r²SCAN relaxation of the stack in our DFT code, 8 runs (231 atoms): 87 to 292 s each on 16 vCPUs (AMD EPYC, Intel Xeon)."]}